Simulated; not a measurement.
{"material": "amorphous Hf₅₇Al₄₃ oxide", "family": "amorphous high-κ oxides", "design": {"base": "Al", "second": "Hf", "second_percent": 57, "third": null, "third_percent": 0, "fourth": null, "fourth_percent": 0, "nitrogen": 0}, "nominal_atomic_percent": {"Al": 15.44, "Hf": 20.47, "O": 64.09}, "method": "One cell of this glass, which learned potentials quenched from the melt and DFT then relaxed. One cell's values scatter about the glass's. Springs kept the hot anions from pairing. So fast a quench leaves more disorder than a real glass has, and the composition may really crystallise or unmix. VASP then calculated the cells in r²SCAN+rVV10 at one k-point, without spin. A learned potential proposes how the ions follow a strain or a field, and directions in which it slides are pinned. That can leave one cell's modulus a fifth too high. The moduli are Voigt's averages, an upper bound. Neighbours are counted within 1.32 times the cation's usual distance to its three nearest anions, and their means are over the cations. The mean bond length averages each kind of bond's median. The formation energy is from the elements' crystals and molecules, with no correction. The electrons' responses are plain r²SCAN's. The spectrum is of independent electrons on a finer mesh, with the empty bands raised by HSE06's shift. Tauc's line is fitted where α is 30,000 to 200,000 per cm, and no gap is given where it ends well below the cells' lowest transitions. The index is at 633 nm, from ε∞ in a finite field, with that spectrum's dispersion.", "check_against_measurements": {"summary": "Against measurements on dense films and bulk glasses of oxides and oxynitrides, this method's mean error, and its root-mean-square error in a change, were: density 1% low and 5% (45 cases); Young's modulus 18% low and 21% (29 cases); index 1% high and 3% (34 cases); dielectric constant κ 3% low and 37% (76 cases); Tauc gap 13% low and 23% (31 cases, and 1 with no value). Over amorphous materials of all sorts, they were 1% high and 2% for 50 bond lengths, and 1% high and 13% for 53 coordination numbers. No formation energy or thermal conductivity was compared.", "properties": {"density": {"bar": "met", "least_change_taken_as_resolved": "12%"}, "Young's modulus": {"bar": "missed, with an error in a change of 21% (23% among films), against a bar of 11% and 64% for predicting no change", "least_change_taken_as_resolved": "26%"}, "refractive index": {"bar": "missed, with an error in a change of 4.1% among films, against a bar of 3.5% and 19% for predicting no change", "least_change_taken_as_resolved": "7%"}, "dielectric constant κ": {"bar": "missed, with an error in a change of 37% (45% among films), against a bar of 15% and 90% for predicting no change", "least_change_taken_as_resolved": "57%"}, "Tauc gap": {"bar": "missed, with an error in a change of 23%, against a bar of 9% and 39% for predicting no change", "least_change_taken_as_resolved": "26%"}, "mean bond length": {"bar": "missed, with an error in a change of 2.7% among films, against a bar of 2% and 22% for predicting no change", "least_change_taken_as_resolved": "4%"}, "mean coordination number": {"bar": "missed, with an error in a change of 13% (15% among films), against a bar of 10% and 69% for predicting no change", "least_change_taken_as_resolved": "17%"}}}, "atoms_in_the_cell": {"Al": 16, "Hf": 21, "O": 66}, "density_g_per_cm3": 7.237, "youngs_modulus_gpa": 141.789, "mean_coordination": 5.649, "mean_bond_length_angstrom": 2.002, "formation_energy_ev_per_atom": -3.522, "static_dielectric_constant": 14.38, "refractive_index": 1.942, "tauc_gap_ev": 5.758, "bulk_modulus_gpa": 117.003, "shear_modulus_gpa": 54.617, "electronic_dielectric_constant": 3.679, "hse06_gap_between_levels_at_gamma_ev": 5.433, "failures": [], "structure_from_the_learned_potential": {"cubic_cell_side_angstrom": 10.655, "positions_angstrom": {"Al": [[5.259, 2.914, 3.852], [1.001, 9.649, 9.918], [10.122, 2.342, 10.506], [6.933, 1.881, 6.374], [3.071, 4.936, 7.315], [0.11, 2.04, 3.101], [6.539, 9.532, 7.168], [3.605, 1.911, 6.3], [7.825, 2.45, 3.232], [1.717, 2.403, 8.518], [6.133, 4.884, 5.948], [10.053, 2.01, 5.91], [4.995, 1.325, 8.67], [8.951, 4.864, 4.773], [0.784, 9.284, 2.469], [9.734, 0.667, 8.086]], "Hf": [[7.798, 3.716, 8.741], [8.467, 10.227, 4.45], [5.437, 3.194, 0.392], [8.711, 7.28, 6.802], [5.375, 6.373, 8.83], [1.535, 7.317, 4.78], [5.562, 8.312, 4.479], [5.869, 0.075, 2.292], [4.092, 5.882, 3.044], [2.718, 5.037, 10.419], [7.084, 5.578, 1.783], [8.975, 10.595, 1.108], [1.15, 10.029, 6.385], [6.461, 9.151, 10.167], [1.313, 7.234, 7.981], [8.667, 6.906, 10.063], [1.196, 4.119, 4.986], [2.746, 1.343, 0.715], [2.91, 0.306, 3.795], [0.167, 5.676, 2.262], [3.356, 8.505, 0.481]], "O": [[0.939, 2.082, 4.807], [7.641, 8.437, 8.174], [1.375, 9.448, 4.39], [7.003, 3.669, 6.837], [3.889, 2.056, 4.458], [5.273, 4.7, 1.876], [2.774, 3.527, 6.239], [3.265, 3.385, 0.766], [2.114, 4.096, 8.674], [7.483, 5.793, 8.522], [1.473, 1.09, 2.429], [9.583, 3.637, 9.516], [4.026, 0.952, 2.196], [5.116, 4.568, 4.498], [9.95, 3.835, 5.842], [1.751, 5.824, 6.371], [9.253, 1.847, 4.225], [6.704, 6.913, 0.061], [0.352, 3.792, 3.026], [4.564, 1.423, 10.432], [0.783, 7.516, 2.795], [8.116, 4.316, 3.248], [2.179, 5.44, 3.701], [6.309, 2.523, 9.244], [5.257, 1.716, 6.902], [4.81, 4.835, 9.876], [3.237, 1.645, 8.154], [5.898, 10.385, 8.594], [9.075, 6.205, 1.284], [2.312, 8.433, 6.76], [7.796, 0.722, 2.75], [2.561, 9.356, 2.124], [3.644, 7.443, 4.308], [1.632, 7.99, 9.862], [7.286, 4.21, 0.282], [7.715, 5.814, 5.648], [3.082, 6.27, 8.622], [0.194, 9.753, 0.784], [9.813, 9.878, 2.959], [8.556, 1.864, 7.343], [0.946, 5.272, 0.539], [9.988, 6.827, 8.523], [4.739, 8.121, 9.519], [0.466, 1.722, 7.474], [8.49, 8.788, 0.011], [6.948, 9.277, 3.34], [10.378, 5.875, 4.437], [9.376, 0.843, 9.833], [1.166, 2.022, 10.172], [3.39, 6.556, 1.182], [9.884, 0.104, 6.065], [0.268, 9.882, 8.34], [5.619, 8.249, 6.435], [8.207, 8.473, 5.385], [6.991, 0.143, 0.522], [4.855, 5.424, 7.055], [5.978, 6.778, 3.131], [0.004, 7.86, 6.283], [4.681, 10.015, 3.986], [9.716, 1.933, 1.531], [6.1, 2.401, 2.292], [2.606, 10.292, 10.248], [7.121, 0.088, 6.017], [6.737, 2.374, 4.662], [2.747, 0.4, 5.894], [5.164, 9.187, 1.12]]}}, "structure_relaxed_by_dft": {"cubic_cell_side_angstrom": 10.631, "positions_angstrom": {"Al": [[5.245, 2.904, 3.822], [0.994, 9.61, 9.894], [10.092, 2.365, 10.495], [6.911, 1.875, 6.355], [3.062, 4.923, 7.295], [0.103, 2.026, 3.103], [6.54, 9.496, 7.159], [3.6, 1.907, 6.308], [7.816, 2.448, 3.209], [1.704, 2.41, 8.509], [6.113, 4.866, 5.915], [10.024, 1.997, 5.905], [4.984, 1.305, 8.664], [8.928, 4.851, 4.756], [0.801, 9.282, 2.475], [9.7, 0.655, 8.078]], "Hf": [[7.77, 3.72, 8.716], [8.44, 10.207, 4.434], [5.425, 3.187, 0.372], [8.677, 7.25, 6.79], [5.347, 6.387, 8.763], [1.552, 7.31, 4.777], [5.584, 8.287, 4.491], [5.843, 0.081, 2.281], [4.081, 5.876, 3.033], [2.728, 5.035, 10.391], [7.058, 5.584, 1.761], [8.957, 10.565, 1.11], [1.143, 10.021, 6.373], [6.46, 9.131, 10.149], [1.294, 7.204, 7.955], [8.651, 6.888, 10.036], [1.196, 4.106, 4.973], [2.739, 1.327, 0.715], [2.909, 0.316, 3.806], [0.163, 5.67, 2.269], [3.353, 8.488, 0.471]], "O": [[0.941, 2.053, 4.802], [7.657, 8.443, 8.177], [1.376, 9.443, 4.379], [6.984, 3.662, 6.815], [3.88, 2.062, 4.469], [5.256, 4.691, 1.858], [2.753, 3.507, 6.241], [3.267, 3.366, 0.734], [2.087, 4.108, 8.652], [7.464, 5.804, 8.47], [1.452, 1.065, 2.425], [9.567, 3.646, 9.476], [4.014, 0.996, 2.222], [5.104, 4.558, 4.466], [9.922, 3.818, 5.825], [1.741, 5.804, 6.353], [9.227, 1.825, 4.223], [6.686, 6.905, 0.044], [0.361, 3.778, 3.03], [4.576, 1.379, 10.436], [0.796, 7.51, 2.794], [8.109, 4.304, 3.227], [2.179, 5.426, 3.686], [6.287, 2.511, 9.212], [5.247, 1.706, 6.899], [4.811, 4.834, 9.828], [3.232, 1.661, 8.17], [5.891, 10.353, 8.574], [9.051, 6.202, 1.289], [2.285, 8.407, 6.728], [7.773, 0.715, 2.747], [2.577, 9.359, 2.115], [3.656, 7.424, 4.315], [1.623, 7.953, 9.84], [7.273, 4.219, 0.247], [7.683, 5.797, 5.615], [3.089, 6.268, 8.586], [0.203, 9.729, 0.788], [9.803, 9.867, 2.963], [8.531, 1.847, 7.32], [0.954, 5.247, 0.555], [9.96, 6.788, 8.496], [4.72, 8.118, 9.498], [0.47, 1.695, 7.463], [8.492, 8.767, 0.031], [6.938, 9.25, 3.313], [10.358, 5.858, 4.429], [9.354, 0.859, 9.821], [1.156, 2.027, 10.166], [3.386, 6.546, 1.171], [9.846, 0.091, 6.054], [0.251, 9.848, 8.328], [5.615, 8.176, 6.474], [8.124, 8.45, 5.387], [6.988, 0.146, 0.52], [4.83, 5.38, 7.019], [5.971, 6.774, 3.118], [10.615, 7.84, 6.262], [4.673, 9.976, 3.98], [9.67, 1.953, 1.544], [6.106, 2.405, 2.267], [2.596, 10.264, 10.202], [7.082, 0.08, 5.993], [6.719, 2.363, 4.639], [2.763, 0.39, 5.911], [5.151, 9.174, 1.116]]}}, "run_times": ["melt and quench on the learned potential PET-MAD-S 1.6 (with VASP's single points, to correct its pressure), 4 runs (103 atoms): 2,897 to 6,478 s each on 4 vCPUs (AMD EPYC, Intel Xeon).", "r²SCAN+rVV10 relaxation in VASP, 6 runs (103 atoms): 232 to 1,431 s each on 16 vCPUs (AMD EPYC, Intel Xeon).", "r²SCAN response to a field in VASP, 4 runs (103 atoms): 755 to 1,940 s each on 16 vCPUs (AMD EPYC, Intel Xeon).", "r²SCAN+rVV10 force constants in VASP, 4 runs (103 atoms): 427 to 759 s each on 16 vCPUs (AMD EPYC, Intel Xeon).", "r²SCAN+rVV10 elastic constants in VASP, 6 runs (103 atoms): 656 to 1,142 s each on 16 vCPUs (AMD EPYC, Intel Xeon).", "HSE06 levels in VASP, 4 runs (103 atoms): 126 to 243 s each on 16 vCPUs (AMD EPYC, Intel Xeon).", "r²SCAN optical spectrum in VASP, 4 runs (103 atoms): 424 to 950 s each on 16 vCPUs (AMD EPYC, Intel Xeon).", "melt and quench on the learned potential PET-MAD-S 1.6, 2 runs (103 atoms): 4,311 to 4,903 s each on 4 vCPUs (Intel Xeon)."]}